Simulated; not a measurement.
{"material": "ScAl₃ on 3C-SiC(001)", "family": "contacts to silicon carbide", "design": {"semiconductor": "3C-SiC", "face": "(001)", "contact": "ScAl3"}, "name": "ScAl₃ on 3C-SiC(001)", "semiconductor": "3C-SiC", "semiconductor_face": "(001)", "contact": "ScAl3", "contact_structure": "Cu₃Au type", "contact_space_group": "Pm-3m", "spin": "none, so any magnetic order is left out", "terminating_element": null, "segregated_element": null, "method": "Periodic cells of alternating semiconductor and contact, each with two interfaces and its own orientation of the contact, which takes the strain. The learned potential PET-MAD chose each cell's endings and arrangement. Our DFT code then relaxed all but the semiconductor's middle in r²SCAN (PAW, 480 eV). A barrier joins r²SCAN's Fermi level to the bulk's HSE06 band edges through the electrostatic potential in that middle, with spin–orbit coupling in the valence edge. It and the interface energy are means of the cell's two interfaces. The interface energy is against the bulk semiconductor and the strained contact, whose strain energy is the learned potential's, at the chemical potentials given, and against the pure element for any added atoms. A relaxation has settled once its forces are under 0.12 eV/Å and the next step promises under 0.03 eV, or once they are under 0.35 eV/Å and two steps have gained under 0.03 eV.", "check_against_measurements": {"summary": "This method failed its comparison with measurements on such contacts. Against 8 published barriers of cleanly laid or reacted contacts on bare 6H-SiC, it was 0.39 eV off (root mean square), and 0.18 eV too high on average. Seven more, on oxygen-covered 3C-SiC, were 0.71 eV too low. Over all 15, the difference between two contacts was 0.51 eV off, which is worse than the 0.41 eV of predicting none, and had the right sign in only 12 of 23 pairs that differ by 0.2 eV or more. Most compounds, and interface energies, are unchecked. The calculated gaps are 0.11 to 0.14 eV under the measured ones in Hara's thesis (Kyoto University). So these values are this method's, and aren't known to be a real contact's.", "properties": {}}, "notes": ["every interface is clean and at 0 K; the search lets the outer 3 to 4 Å of each crystal mix, which for a reactive metal can take up most or all of the contact, as that may be only 11 Å thick", "the search is short and can miss the lowest arrangement, and the barriers have no image lowering or band bending", "the k-mesh is shifted to leave out the zone's centre, so states at a band's very edge aren't sampled; a negative barrier means that the Fermi level lies in the band, and its size is rough", "VASP supplied the band edges' small steps from the k-mesh to the true extrema, and the spin–orbit shift"], "electron_barrier_eV": 0.35, "hole_barrier_eV": 1.87, "hse06_band_gap_eV": 2.22, "interface_energy_J_per_m2": 1.84, "values_are": "means over the cells", "cells_without_a_result": 0, "barrier_standard_error_eV": 0.19, "barrier_standard_error_is": "from the 0.27 eV by which such a contact's cells usually scatter", "chemical_potentials_against_the_elements_eV": {"Si": -0.36, "C": -0.36, "Sc": -0.98, "Al": -0.33}, "cells": [{"contact_face": "(100)", "contact_strains_percent": [6.6, 6.6], "area_angstrom2": 37.9, "formula": "C36Al20Sc8Si40", "electron_barrier_eV": 0.34, "hole_barrier_eV": 1.88, "interface_energy_J_per_m2": 1.62, "k_mesh": [4, 4, 1], "largest_force_eV_per_angstrom": 0.062, "relaxation_settled": true, "thickest_mixed_layer_angstrom": 0.0, "contact_atoms": 28, "contact_atoms_over_3.6_angstrom_from_the_semiconductors": 20, "structure_from_the_learned_potential": {"lattice_angstrom": [[6.157, 0.0, 0.0], [0.0, 6.157, 0.0], [0.008, -0.075, 35.838]], "species": ["Al", "Al", "Al", "Al", "Sc", "Sc", "Al", "Al", "Si", "Si", "Si", "Si", "C", "C", "C", "C", "Si", "Si", "Si", "Si", "C", "C", "C", "C", "Si", "Si", "Si", "Si", "C", "C", "C", "C", "Si", "Si", "Si", "Si", "C", "C", "C", "C", "Si", "Si", "Si", "Si", "C", "C", "C", "C", "Si", "Si", "Si", "Si", "C", "C", "C", "C", "Si", "Si", "Si", "Si", "C", "C", "C", "C", "Si", "Si", "Si", "Si", "C", "C", "C", "C", "Si", "Si", "Si", "Si", "C", "C", "C", "C", "Si", "Si", "Si", "Si", "Al", "Al", "Sc", "Sc", "Al", "Al", "Al", "Al", "Sc", "Sc", "Al", "Al", "Al", "Al", "Al", "Al", "Sc", "Sc", "Al", "Al"], "cartesian_positions_angstrom": [[1.536, 0.07, -14.535], [4.615, 3.148, -14.535], [1.53, 3.152, -14.535], [4.608, 0.074, -14.535], [6.154, 1.61, -12.689], [3.075, 4.688, -12.69], [6.156, 4.689, -12.466], [3.078, 1.611, -12.466], [1.391, 1.543, -10.361], [4.47, 4.622, -10.362], [1.689, 4.621, -10.361], [4.768, 1.543, -10.36], [1.539, 3.083, -9.262], [4.617, 3.083, -9.263], [1.538, 6.161, -9.263], [4.618, 6.16, -9.263], [3.079, 3.075, -8.173], [3.079, 0.012, -8.173], [6.157, 3.089, -8.172], [-0.0, 6.154, -8.172], [3.077, 4.622, -7.088], [-0.001, 1.543, -7.086], [3.077, 1.543, -7.079], [-0.001, 4.622, -7.08], [1.537, 1.541, -5.989], [4.615, 4.619, -5.991], [1.54, 4.619, -5.99], [4.618, 1.541, -5.99], [1.539, 0.001, -4.901], [1.539, 3.08, -4.901], [4.618, 0.001, -4.901], [4.618, 3.08, -4.901], [3.079, 3.079, -3.81], [3.079, 0.0, -3.81], [6.157, 3.079, -3.81], [6.157, 0.0, -3.81], [3.079, 4.618, -2.721], [3.079, 1.539, -2.721], [6.157, 4.618, -2.721], [6.157, 1.539, -2.721], [4.618, 1.539, -1.633], [4.618, 4.618, -1.633], [1.539, 1.539, -1.633], [1.539, 4.618, -1.633], [4.618, 3.079, -0.544], [4.618, 0.0, -0.544], [1.539, 3.079, -0.544], [1.539, 0.0, -0.544], [0.0, 0.0, 0.544], [0.0, 3.079, 0.544], [3.079, 0.0, 0.544], [3.079, 3.079, 0.544], [0.0, 1.539, 1.633], [0.0, 4.618, 1.633], [3.079, 1.539, 1.633], [3.079, 4.618, 1.633], [1.539, 4.618, 2.721], [1.539, 1.539, 2.721], [4.618, 4.618, 2.721], [4.618, 1.539, 2.721], [1.539, 0.0, 3.81], [1.539, 3.079, 3.81], [4.618, 0.0, 3.81], [4.618, 3.079, 3.81], [3.079, 3.078, 4.899], [3.079, -0.003, 4.899], [6.157, 3.076, 4.899], [6.157, -0.0, 4.899], [6.158, 4.616, 5.989], [3.079, 1.538, 5.989], [3.079, 4.616, 5.995], [6.157, 1.538, 5.995], [4.625, 4.613, 7.081], [1.533, 4.613, 7.081], [4.611, 1.534, 7.081], [1.547, 1.535, 7.081], [4.619, 3.073, 8.17], [1.54, 3.074, 8.172], [4.617, -0.005, 8.172], [1.539, 6.153, 8.171], [3.08, 3.225, 9.265], [6.158, 2.921, 9.266], [3.078, 6.0, 9.266], [0.0, 0.146, 9.266], [3.072, 1.535, 11.376], [6.15, 4.614, 11.376], [6.156, 1.533, 11.597], [3.078, 4.611, 11.597], [4.611, -0.001, 13.438], [1.535, 6.146, 13.439], [1.532, 3.078, 13.438], [4.614, 3.067, 13.439], [6.156, 1.531, 15.397], [3.077, 4.61, 15.397], [3.077, 1.533, 15.401], [6.155, 4.612, 15.401], [1.541, 6.15, 17.372], [4.62, 3.071, 17.372], [1.536, 3.075, 17.372], [4.614, 6.154, 17.372], [6.158, 1.531, 19.347], [3.079, 4.61, 19.347], [3.079, 1.534, 19.347], [6.158, 4.613, 19.347]]}, "structure_relaxed_in_r2scan": {"lattice_angstrom": [[6.157, 0.0, 0.0], [0.0, 6.157, 0.0], [0.004, -0.06, 35.768]], "species": ["Al", "Al", "Al", "Al", "Sc", "Sc", "Al", "Al", "Si", "Si", "Si", "Si", "C", "C", "C", "C", "Si", "Si", "Si", "Si", "C", "C", "C", "C", "Si", "Si", "Si", "Si", "C", "C", "C", "C", "Si", "Si", "Si", "Si", "C", "C", "C", "C", "Si", "Si", "Si", "Si", "C", "C", "C", "C", "Si", "Si", "Si", "Si", "C", "C", "C", "C", "Si", "Si", "Si", "Si", "C", "C", "C", "C", "Si", "Si", "Si", "Si", "C", "C", "C", "C", "Si", "Si", "Si", "Si", "C", "C", "C", "C", "Si", "Si", "Si", "Si", "Al", "Al", "Sc", "Sc", "Al", "Al", "Al", "Al", "Sc", "Sc", "Al", "Al", "Al", "Al", "Al", "Al", "Sc", "Sc", "Al", "Al"], "cartesian_positions_angstrom": [[1.541, 0.054, -14.55], [4.62, 3.133, -14.55], [1.532, 3.133, -14.55], [4.61, 0.054, -14.55], [6.155, 1.586, -12.674], [3.077, 4.665, -12.674], [6.156, 4.665, -12.477], [3.077, 1.586, -12.477], [1.448, 1.545, -10.368], [4.527, 4.624, -10.368], [1.629, 4.624, -10.368], [4.708, 1.545, -10.368], [1.539, 3.084, -9.269], [4.617, 3.085, -9.269], [1.538, 6.163, -9.269], [4.618, 6.163, -9.269], [3.078, 3.076, -8.178], [3.078, 0.012, -8.178], [6.157, 3.091, -8.179], [-0.0, 6.155, -8.178], [3.078, 4.622, -7.089], [-0.0, 1.544, -7.089], [3.078, 1.544, -7.082], [-0.0, 4.622, -7.082], [1.537, 1.542, -5.993], [4.616, 4.62, -5.993], [1.541, 4.62, -5.993], [4.62, 1.542, -5.993], [1.539, 0.002, -4.901], [1.539, 3.08, -4.902], [4.618, 0.002, -4.902], [4.618, 3.08, -4.902], [3.079, 3.079, -3.81], [3.079, 0.0, -3.81], [6.157, 3.079, -3.81], [6.157, 0.0, -3.81], [3.079, 4.618, -2.721], [3.079, 1.539, -2.721], [6.157, 4.618, -2.721], [6.157, 1.539, -2.721], [4.618, 1.539, -1.633], [4.618, 4.618, -1.633], [1.539, 1.539, -1.633], [1.539, 4.618, -1.633], [4.618, 3.079, -0.544], [4.618, 0.0, -0.544], [1.539, 3.079, -0.544], [1.539, 0.0, -0.544], [0.0, 0.0, 0.544], [0.0, 3.079, 0.544], [3.079, 0.0, 0.544], [3.079, 3.079, 0.544], [0.0, 1.539, 1.633], [0.0, 4.618, 1.633], [3.079, 1.539, 1.633], [3.079, 4.618, 1.633], [1.539, 4.618, 2.721], [1.539, 1.539, 2.721], [4.618, 4.618, 2.721], [4.618, 1.539, 2.721], [1.539, 0.0, 3.81], [1.539, 3.079, 3.81], [4.618, 0.0, 3.81], [4.618, 3.079, 3.81], [3.078, 3.08, 4.903], [3.079, -0.003, 4.903], [6.157, 3.076, 4.903], [6.157, 0.002, 4.903], [6.157, 4.617, 5.992], [3.079, 1.539, 5.992], [3.078, 4.617, 6.0], [6.157, 1.539, 6.0], [4.626, 4.618, 7.09], [1.532, 4.617, 7.09], [4.61, 1.538, 7.09], [1.547, 1.539, 7.09], [4.618, 3.078, 8.181], [1.54, 3.077, 8.182], [4.618, -0.001, 8.182], [1.539, 6.156, 8.182], [3.079, 3.168, 9.282], [6.157, 2.987, 9.281], [3.078, 6.066, 9.282], [0.0, 0.09, 9.282], [3.074, 1.537, 11.394], [6.153, 4.615, 11.394], [6.154, 1.538, 11.591], [3.075, 4.617, 11.591], [4.617, -0.006, 13.47], [1.535, 6.152, 13.47], [1.538, 3.073, 13.47], [4.613, 3.074, 13.47], [6.154, 1.532, 15.377], [3.076, 4.611, 15.377], [3.076, 1.534, 15.423], [6.155, 4.613, 15.423], [1.537, 6.148, 17.349], [4.616, 3.07, 17.349], [1.54, 3.07, 17.349], [4.618, 6.148, 17.349], [6.157, 1.531, 19.317], [3.079, 4.61, 19.317], [3.079, 1.53, 19.273], [6.158, 4.609, 19.273]]}}, {"contact_face": "(100)", "contact_strains_percent": [-4.7, -4.7], "area_angstrom2": 75.8, "formula": "C72Al49Sc19Si80", "electron_barrier_eV": 0.35, "hole_barrier_eV": 1.87, "interface_energy_J_per_m2": 2.06, "k_mesh": [4, 4, 1], "largest_force_eV_per_angstrom": 0.085, "relaxation_settled": true, "thickest_mixed_layer_angstrom": 0.0, "contact_atoms": 68, "contact_atoms_over_3.6_angstrom_from_the_semiconductors": 50, "structure_from_the_learned_potential": {"lattice_angstrom": [[6.157, 6.157, 0.0], [-6.157, 6.157, 0.0], [-0.934, -4.005, 36.738]], "species": ["Al", "Al", "Al", "Al", "Al", "Al", "Al", "Al", "Al", "Al", "Al", "Al", "Sc", "Al", "Sc", "Al", "Sc", "Sc", "Al", "Si", "Si", "Si", "Si", "Si", "Si", "Si", "Si", "C", "C", "C", "C", "C", "C", "C", "C", "Si", "Si", "Si", "Si", "Si", "Si", "Si", "Si", "C", "C", "C", "C", "C", "C", "C", "C", "Si", "Si", "Si", "Si", "Si", "Si", "Si", "Si", "C", "C", "C", "C", "C", "C", "C", "C", "Si", "Si", "Si", "Si", "Si", "Si", "Si", "Si", "C", "C", "C", "C", "C", "C", "C", "C", "Si", "Si", "Si", "Si", "Si", "Si", "Si", "Si", "C", "C", "C", "C", "C", "C", "C", "C", "Si", "Si", "Si", "Si", "Si", "Si", "Si", "Si", "C", "C", "C", "C", "C", "C", "C", "C", "Si", "Si", "Si", "Si", "Si", "Si", "Si", "Si", "C", "C", "C", "C", "C", "C", "C", "C", "Si", "Si", "Si", "Si", "Si", "Si", "Si", "Si", "C", "C", "C", "C", "C", "C", "C", "C", "Si", "Si", "Si", "Si", "Si", "Si", "Si", "Si", "C", "C", "C", "C", "C", "C", "C", "C", "Si", "Si", "Si", "Si", "Si", "Si", "Si", "Si", "Sc", "Sc", "Sc", "Al", "Al", "Sc", "Al", "Sc", "Al", "Al", "Al", "Al", "Al", "Al", "Al", "Al", "Al", "Al", "Al", "Al", "Al", "Al", "Al", "Al", "Sc", "Sc", "Sc", "Sc", "Sc", "Al", "Al", "Al", "Al", "Al", "Al", "Al", "Al", "Al", "Al", "Al", "Al", "Al", "Al", "Al", "Sc", "Sc", "Sc", "Sc", "Sc"], "cartesian_positions_angstrom": [[-1.388, 7.476, -14.747], [-3.857, 6.236, -14.731], [3.578, 3.861, -14.71], [-2.669, 3.786, -14.712], [-0.141, 11.231, -14.666], [1.078, 2.526, -14.654], [4.772, 7.558, -14.651], [2.229, 6.399, -14.638], [-0.244, 4.996, -14.64], [0.989, 8.818, -14.626], [1.67, 4.451, -12.896], [-2.396, 5.372, -12.667], [-3.027, 8.162, -12.646], [2.728, 8.418, -12.61], [4.114, 5.796, -12.585], [-5.377, 6.503, -12.527], [0.221, 6.909, -12.46], [-0.632, 2.991, -12.307], [0.003, 9.951, -12.173], [1.865, 4.63, -10.374], [-4.371, 4.631, -10.368], [-1.68, 7.707, -10.346], [-4.343, 7.697, -10.344], [4.236, 7.657, -10.336], [-1.886, 4.672, -10.325], [1.766, 7.738, -10.296], [4.392, 4.559, -10.273], [-1.545, 3.083, -9.336], [1.554, 3.09, -9.291], [1.545, 6.147, -9.273], [-4.606, 6.174, -9.266], [4.606, 6.139, -9.249], [-1.556, 6.174, -9.247], [1.548, 9.268, -9.229], [-1.545, 9.211, -9.207], [0.001, 3.088, -8.231], [0.001, 6.152, -8.2], [0.003, 0.009, -8.204], [0.009, 9.243, -8.167], [-3.079, 3.09, -8.157], [3.073, 6.153, -8.144], [-3.086, 6.168, -8.137], [-3.084, 9.232, -8.132], [-0.002, 1.555, -7.118], [-0.004, 4.613, -7.112], [0.006, 7.69, -7.094], [0.002, 10.79, -7.091], [3.083, 7.703, -7.078], [-3.072, 4.622, -7.07], [3.071, 4.617, -7.064], [-3.088, 7.699, -7.057], [-1.531, 1.545, -5.997], [-1.532, 4.618, -5.991], [1.528, 4.615, -5.99], [1.525, 1.544, -5.988], [1.537, 7.696, -5.989], [1.535, 10.779, -5.987], [-1.534, 10.78, -5.987], [-1.532, 7.696, -5.987], [-1.536, 3.08, -4.904], [-1.535, 6.157, -4.902], [-4.622, 6.161, -4.902], [1.533, 3.08, -4.9], [1.536, 6.156, -4.903], [1.537, 9.237, -4.903], [-1.536, 9.238, -4.903], [4.62, 6.163, -4.904], [0.0, 0.0, -3.81], [0.0, 3.079, -3.81], [-3.079, 3.079, -3.81], [-3.079, 6.157, -3.81], [3.079, 3.079, -3.81], [3.079, 6.157, -3.81], [0.0, 6.157, -3.81], [0.0, 9.236, -3.81], [0.0, 1.539, -2.721], [0.0, 4.618, -2.721], [-3.079, 4.618, -2.721], [-3.079, 7.696, -2.721], [3.079, 4.618, -2.721], [3.079, 7.696, -2.721], [0.0, 7.696, -2.721], [0.0, 10.775, -2.721], [1.539, 10.775, -1.633], [1.539, 1.539, -1.633], [4.618, 7.696, -1.633], [-1.539, 4.618, -1.633], [-1.539, 7.696, -1.633], [4.618, 4.618, -1.633], [1.539, 4.618, -1.633], [1.539, 7.696, -1.633], [-4.618, 6.157, -0.544], [1.539, 3.079, -0.544], [-1.539, 3.079, -0.544], [-1.539, 6.157, -0.544], [-1.539, 9.236, -0.544], [4.618, 6.157, -0.544], [1.539, 6.157, -0.544], [1.539, 9.236, -0.544], [-3.079, 3.079, 0.544], [-3.079, 6.157, 0.544], [0.0, 0.0, 0.544], [0.0, 3.079, 0.544], [0.0, 6.157, 0.544], [0.0, 9.236, 0.544], [3.079, 3.079, 0.544], [3.079, 6.157, 0.544], [-3.079, 4.618, 1.633], [-3.079, 7.696, 1.633], [0.0, 1.539, 1.633], [0.0, 4.618, 1.633], [0.0, 7.696, 1.633], [0.0, 10.775, 1.633], [3.079, 4.618, 1.633], [3.079, 7.696, 1.633], [4.618, 7.696, 2.721], [-1.539, 4.618, 2.721], [-4.618, 4.618, 2.721], [1.539, 1.539, 2.721], [1.539, 4.618, 2.721], [1.539, 7.696, 2.721], [-1.539, 7.696, 2.721], [4.618, 4.618, 2.721], [-1.539, 3.079, 3.81], [-1.539, 6.157, 3.81], [-4.618, 6.157, 3.81], [1.539, 3.079, 3.81], [1.539, 6.157, 3.81], [1.539, 9.236, 3.81], [-1.539, 9.236, 3.81], [4.618, 6.157, 3.81], [-0.004, -0.008, 4.899], [-0.001, 3.08, 4.895], [-3.076, 3.081, 4.893], [-3.077, 6.145, 4.894], [3.082, 3.083, 4.893], [3.084, 6.151, 4.904], [-0.0, 6.151, 4.894], [-0.005, 9.244, 4.895], [-3.077, 7.691, 5.964], [-0.01, 7.701, 5.972], [-0.006, 1.536, 5.983], [3.09, 7.706, 5.987], [0.005, 4.614, 6.001], [3.09, 4.612, 6.011], [-3.081, 4.605, 6.008], [-0.008, 10.775, 6.015], [-4.61, 7.689, 7.034], [1.532, 7.707, 7.033], [-1.551, 7.697, 7.049], [-1.532, 4.607, 7.083], [-1.532, 1.545, 7.083], [1.549, 4.608, 7.096], [1.532, 10.767, 7.1], [-1.541, 10.766, 7.129], [1.537, 6.177, 8.113], [1.571, 3.048, 8.143], [-1.574, 6.142, 8.144], [-4.62, 6.154, 8.152], [1.516, 9.234, 8.182], [-1.542, 9.214, 8.196], [-1.495, 3.098, 8.21], [4.596, 6.159, 8.216], [-0.013, 6.417, 9.129], [3.08, 8.952, 9.193], [0.016, 0.263, 9.219], [3.018, 6.505, 9.242], [0.085, 2.731, 9.264], [-3.107, 6.375, 9.248], [-3.087, 8.983, 9.262], [-0.008, 8.887, 9.281], [-1.398, 4.593, 10.677], [-4.416, 4.421, 11.181], [4.254, 5.206, 11.32], [1.456, 3.808, 11.328], [0.398, 0.971, 11.56], [0.9, 6.639, 11.533], [3.472, 8.024, 11.546], [-2.944, 7.691, 11.608], [-0.5, 9.035, 11.81], [0.086, 4.703, 13.516], [-2.31, 3.607, 13.52], [0.061, 10.978, 13.557], [1.444, 8.527, 13.557], [2.61, 5.967, 13.603], [-2.407, 9.661, 13.604], [-3.639, 5.931, 13.602], [-1.088, 7.11, 13.601], [4.998, 7.262, 13.644], [1.299, 2.3, 13.643], [1.954, 4.125, 15.73], [-5.438, 6.596, 15.747], [-0.5, 9.058, 15.656], [-1.729, 5.354, 15.728], [3.197, 7.84, 15.727], [-0.503, 2.908, 15.746], [4.409, 5.36, 15.735], [-2.962, 7.805, 15.69], [1.951, 10.301, 15.738], [0.747, 6.601, 15.686], [0.113, 4.754, 17.817], [5.036, 7.207, 17.836], [-2.351, 9.659, 17.817], [-3.58, 5.991, 17.838], [1.346, 8.442, 17.813], [1.35, 2.278, 17.838], [0.116, 10.903, 17.831], [-1.119, 7.218, 17.81], [-2.35, 3.524, 17.822], [2.574, 5.973, 17.82], [1.955, 4.14, 19.922], [-5.424, 6.598, 20.001], [-0.49, 9.048, 19.915], [-1.73, 5.374, 19.902], [3.197, 7.81, 19.898], [-0.502, 2.901, 19.926], [4.438, 5.339, 19.922], [-2.97, 7.855, 19.966], [1.973, 10.293, 19.937], [0.721, 6.59, 19.911]]}, "structure_relaxed_in_r2scan": {"lattice_angstrom": [[6.157, 6.157, 0.0], [-6.157, 6.157, 0.0], [-0.914, -4.117, 36.698]], "species": ["Al", "Al", "Al", "Al", "Al", "Al", "Al", "Al", "Al", "Al", "Al", "Al", "Sc", "Al", "Sc", "Al", "Sc", "Sc", "Al", "Si", "Si", "Si", "Si", "Si", "Si", "Si", "Si", "C", "C", "C", "C", "C", "C", "C", "C", "Si", "Si", "Si", "Si", "Si", "Si", "Si", "Si", "C", "C", "C", "C", "C", "C", "C", "C", "Si", "Si", "Si", "Si", "Si", "Si", "Si", "Si", "C", "C", "C", "C", "C", "C", "C", "C", "Si", "Si", "Si", "Si", "Si", "Si", "Si", "Si", "C", "C", "C", "C", "C", "C", "C", "C", "Si", "Si", "Si", "Si", "Si", "Si", "Si", "Si", "C", "C", "C", "C", "C", "C", "C", "C", "Si", "Si", "Si", "Si", "Si", "Si", "Si", "Si", "C", "C", "C", "C", "C", "C", "C", "C", "Si", "Si", "Si", "Si", "Si", "Si", "Si", "Si", "C", "C", "C", "C", "C", "C", "C", "C", "Si", "Si", "Si", "Si", "Si", "Si", "Si", "Si", "C", "C", "C", "C", "C", "C", "C", "C", "Si", "Si", "Si", "Si", "Si", "Si", "Si", "Si", "C", "C", "C", "C", "C", "C", "C", "C", "Si", "Si", "Si", "Si", "Si", "Si", "Si", "Si", "Sc", "Sc", "Sc", "Al", "Al", "Sc", "Al", "Sc", "Al", "Al", "Al", "Al", "Al", "Al", "Al", "Al", "Al", "Al", "Al", "Al", "Al", "Al", "Al", "Al", "Sc", "Sc", "Sc", "Sc", "Sc", "Al", "Al", "Al", "Al", "Al", "Al", "Al", "Al", "Al", "Al", "Al", "Al", "Al", "Al", "Al", "Sc", "Sc", "Sc", "Sc", "Sc"], "cartesian_positions_angstrom": [[-1.44, 7.597, -14.778], [-3.876, 6.349, -14.725], [3.537, 3.972, -14.692], [-2.707, 3.895, -14.716], [-0.162, 11.34, -14.661], [1.063, 2.639, -14.683], [4.738, 7.648, -14.676], [2.193, 6.476, -14.657], [-0.27, 5.108, -14.658], [0.967, 8.922, -14.67], [1.625, 4.547, -12.881], [-2.287, 5.53, -12.701], [-3.032, 8.239, -12.64], [2.667, 8.505, -12.643], [4.065, 5.924, -12.577], [-5.463, 6.737, -12.572], [0.199, 7.079, -12.537], [-0.748, 3.124, -12.442], [0.074, 10.176, -12.174], [1.887, 4.615, -10.376], [-4.375, 4.603, -10.326], [-1.681, 7.686, -10.357], [-4.305, 7.662, -10.34], [4.272, 7.659, -10.327], [-1.947, 4.637, -10.348], [1.775, 7.691, -10.294], [4.428, 4.571, -10.264], [-1.561, 3.074, -9.304], [1.565, 3.066, -9.306], [1.554, 6.112, -9.259], [-4.604, 6.16, -9.25], [4.616, 6.139, -9.225], [-1.564, 6.144, -9.259], [1.556, 9.227, -9.209], [-1.542, 9.198, -9.213], [0.002, 3.078, -8.236], [-0.007, 6.129, -8.209], [0.011, 0.004, -8.188], [0.01, 9.223, -8.168], [-3.08, 3.071, -8.136], [3.079, 6.138, -8.131], [-3.077, 6.153, -8.133], [-3.076, 9.216, -8.134], [0.003, 1.55, -7.107], [-0.002, 4.599, -7.108], [0.002, 7.672, -7.096], [0.006, 10.774, -7.087], [3.084, 7.685, -7.062], [-3.073, 4.612, -7.058], [3.076, 4.6, -7.057], [-3.083, 7.688, -7.053], [-1.528, 1.538, -5.992], [-1.53, 4.61, -5.99], [1.528, 4.608, -5.991], [1.53, 1.539, -5.987], [1.533, 7.686, -5.989], [1.536, 10.771, -5.984], [-1.529, 10.77, -5.986], [-1.53, 7.686, -5.987], [-1.535, 3.075, -4.899], [-1.534, 6.15, -4.899], [-4.622, 6.156, -4.899], [1.534, 3.075, -4.897], [1.536, 6.15, -4.901], [1.536, 9.23, -4.9], [-1.534, 9.23, -4.9], [4.623, 6.156, -4.901], [0.0, 0.0, -3.81], [0.0, 3.079, -3.81], [-3.079, 3.079, -3.81], [-3.079, 6.157, -3.81], [3.079, 3.079, -3.81], [3.079, 6.157, -3.81], [0.0, 6.157, -3.81], [0.0, 9.236, -3.81], [0.0, 1.539, -2.721], [0.0, 4.618, -2.721], [-3.079, 4.618, -2.721], [-3.079, 7.696, -2.721], [3.079, 4.618, -2.721], [3.079, 7.696, -2.721], [0.0, 7.696, -2.721], [0.0, 10.775, -2.721], [1.539, 10.775, -1.633], [1.539, 1.539, -1.633], [4.618, 7.696, -1.633], [-1.539, 4.618, -1.633], [-1.539, 7.696, -1.633], [4.618, 4.618, -1.633], [1.539, 4.618, -1.633], [1.539, 7.696, -1.633], [-4.618, 6.157, -0.544], [1.539, 3.079, -0.544], [-1.539, 3.079, -0.544], [-1.539, 6.157, -0.544], [-1.539, 9.236, -0.544], [4.618, 6.157, -0.544], [1.539, 6.157, -0.544], [1.539, 9.236, -0.544], [-3.079, 3.079, 0.544], [-3.079, 6.157, 0.544], [0.0, 0.0, 0.544], [0.0, 3.079, 0.544], [0.0, 6.157, 0.544], [0.0, 9.236, 0.544], [3.079, 3.079, 0.544], [3.079, 6.157, 0.544], [-3.079, 4.618, 1.633], [-3.079, 7.696, 1.633], [0.0, 1.539, 1.633], [0.0, 4.618, 1.633], [0.0, 7.696, 1.633], [0.0, 10.775, 1.633], [3.079, 4.618, 1.633], [3.079, 7.696, 1.633], [4.618, 7.696, 2.721], [-1.539, 4.618, 2.721], [-4.618, 4.618, 2.721], [1.539, 1.539, 2.721], [1.539, 4.618, 2.721], [1.539, 7.696, 2.721], [-1.539, 7.696, 2.721], [4.618, 4.618, 2.721], [-1.539, 3.079, 3.81], [-1.539, 6.157, 3.81], [-4.618, 6.157, 3.81], [1.539, 3.079, 3.81], [1.539, 6.157, 3.81], [1.539, 9.236, 3.81], [-1.539, 9.236, 3.81], [4.618, 6.157, 3.81], [-0.002, -0.006, 4.902], [0.001, 3.084, 4.898], [-3.078, 3.087, 4.894], [-3.078, 6.15, 4.897], [3.081, 3.085, 4.897], [3.084, 6.148, 4.905], [0.0, 6.152, 4.898], [-0.005, 9.248, 4.899], [-3.076, 7.696, 5.967], [-0.011, 7.704, 5.97], [0.004, 1.54, 5.979], [3.089, 7.706, 5.975], [0.008, 4.617, 6.001], [3.092, 4.61, 6.013], [-3.083, 4.614, 6.003], [-0.007, 10.779, 6.014], [-4.607, 7.697, 7.05], [1.537, 7.707, 7.028], [-1.552, 7.706, 7.055], [-1.535, 4.618, 7.083], [-1.53, 1.549, 7.063], [1.553, 4.602, 7.105], [1.531, 10.78, 7.105], [-1.536, 10.767, 7.136], [1.537, 6.18, 8.106], [1.576, 3.052, 8.167], [-1.58, 6.158, 8.144], [-4.621, 6.164, 8.166], [1.523, 9.236, 8.162], [-1.53, 9.215, 8.215], [-1.498, 3.092, 8.172], [4.606, 6.175, 8.19], [-0.013, 6.402, 9.132], [3.088, 8.965, 9.187], [0.002, 0.306, 9.236], [3.029, 6.516, 9.237], [0.061, 2.752, 9.279], [-3.11, 6.364, 9.283], [-3.074, 8.959, 9.298], [0.025, 8.897, 9.29], [-1.366, 4.649, 10.782], [-4.369, 4.364, 11.267], [4.23, 5.236, 11.406], [1.473, 3.802, 11.378], [0.451, 0.856, 11.587], [0.916, 6.664, 11.523], [3.448, 8.037, 11.564], [-2.978, 7.691, 11.638], [-0.547, 9.03, 11.768], [0.09, 4.699, 13.527], [-2.331, 3.596, 13.549], [0.042, 10.958, 13.56], [1.404, 8.52, 13.58], [2.599, 5.96, 13.62], [-2.417, 9.642, 13.629], [-3.652, 5.947, 13.622], [-1.089, 7.108, 13.586], [4.991, 7.246, 13.649], [1.28, 2.292, 13.666], [1.939, 4.115, 15.704], [-5.458, 6.596, 15.72], [-0.511, 9.049, 15.653], [-1.743, 5.351, 15.71], [3.182, 7.835, 15.682], [-0.527, 2.9, 15.747], [4.397, 5.344, 15.737], [-2.967, 7.797, 15.711], [1.932, 10.304, 15.74], [0.737, 6.598, 15.69], [0.104, 4.746, 17.796], [5.016, 7.202, 17.817], [-2.361, 9.655, 17.811], [-3.589, 5.99, 17.815], [1.335, 8.436, 17.792], [1.335, 2.273, 17.825], [0.104, 10.902, 17.806], [-1.125, 7.212, 17.803], [-2.36, 3.524, 17.795], [2.562, 5.956, 17.802], [1.944, 4.131, 19.896], [-5.437, 6.596, 19.979], [-0.494, 9.049, 19.913], [-1.736, 5.369, 19.885], [3.179, 7.808, 19.897], [-0.526, 2.886, 19.881], [4.432, 5.336, 19.889], [-2.98, 7.845, 19.934], [1.965, 10.306, 19.873], [0.717, 6.581, 19.871]]}}], "notes_on_the_results": {"notes": ["the chemical potentials given are in the middle of the range that the two crystals allow; the search could add or remove atoms at those, as if from a reservoir, and the interface energy includes what that gained; had the two crystals been their only source, with pure elements left over, the same cells would give about 2.4 J/m², or less if those elements reacted in turn"]}, "run_times": ["structure search with the learned potential PET-MAD, 2 runs (104 to 220 atoms): 693 to 1,280 s each on 16 vCPUs (AMD EPYC).", "r²SCAN relaxation in our DFT code, 2 runs (104 to 220 atoms): 62 to 238 s each on 16 vCPUs (Intel Xeon).", "r²SCAN single point in our DFT code (104 atoms): 101 s on 16 vCPUs (AMD EPYC).", "r²SCAN single point in our DFT code (220 atoms): 178 s on 16 vCPUs (AMD EPYC)."]}